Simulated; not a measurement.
{"formula": "TiPtGe", "space_group": "F-43m", "property": "point defect", "of": {"defect": "Al on Ge's site"}, "method": {"name": "r²SCAN supercell at one k-point, searched from several starting structures in PBEsol, corrected for its size, and set against HSE06's band edges", "program": "VASP 6.6.1, with our DFT code for the band edges and the permittivity, and pydefect 0.10.1 for the correction", "known_error": "Twenty-four acceptors' levels were 0.26 eV from measured ones on average, and mostly too deep; formation energies were 0.5 eV off for Schottky and Frenkel pairs, nearly all in halides, and a like calculation of neutral oxygen vacancies was 0.8 eV off."}, "notes": ["Charges from +1 to −1 were calculated, in a supercell of 48 atoms whose images lie 10.3 Å apart. There, at one mean-value k-point, away from Γ, VASP relaxed seven defect structures with PBEsol, and then, with r²SCAN, the best at each charge that the defect held. A relaxation stops, often at its first step in the second functional, once it is predicted to gain under 4 meV more in the first or 8 meV in the second, and that gain is counted. One that runs out of steps may have up to 50 meV left. The size correction (after Kumagai and Oba) uses a static permittivity of 22.", "This method can miss carriers that trap themselves on low-spin Co in its oxides, so it may miss one on Pt here, and a shallow level may in truth be deep.", "Only the nearest neighbours are listed, so longer bonds may be left out.", "The remaining notes are on the crystal's structure and ground state.", "In an intermetallic compound, boride, carbide or silicide of a transition metal, the gap in r²SCAN can be too wide as well as too narrow.", "With spin–orbit coupling a gap in r²SCAN is usually too narrow, so it needn't be nearer the real one than the gap without."], "caution": "Some of these results are doubtful; see the notes after them.", "structure": {"cell": {"a": 5.948}, "sites": [["Ti", "4a", 0, 0, 0], ["Pt", "4c", 0.25, 0.25, 0.25], ["Ge", "4b", 0.5, 0.5, 0.5]], "relaxed_in": "r²SCAN", "starting_structure": "a calculated one from the Materials Project"}, "values": {"host_band_gap_eV": 1.63, "stable_charges": [0, -1], "transition_levels": [{"charges": "0/-1", "above_valence_band_eV": 0.04, "below_conduction_band_eV": 1.58, "kind": "shallow acceptor"}], "formation_energy_with_fermi_level_at_valence_band_top_eV": {"0": 0.54, "-1": 0.58}, "formation_energy_with_fermi_level_in_mid_gap_eV": -0.23, "growth_for_these_energies": {"favours_the_defect": "most", "chemical_potentials_from_elements_at_0_K_eV": {"Al": -0.88, "Ge": -0.85}, "in_equilibrium_with": ["solid TiPtAl from the Materials Project"]}}, "ground_state": {"method": "r²SCAN", "program": "our DFT code", "energy_above_hull_meV_per_atom": 0, "magnetic_order": "none"}, "notes_on_the_results": {"notes": ["Aligned by the mean electrostatic potential, HSE06's valence-band top lies 0.20 eV below r²SCAN's, and its conduction-band bottom 0.33 eV above r²SCAN's, whose gap is 1.09 eV with the supercell's settings. These values leave out spin–orbit coupling, which narrows the ground state's gap by 0.13 eV. Unless it is said below, a deep level stays put while those edges move, so its depth changes by that edge's shift.", "The level (0/−1) is shallow: no deeper state of its hole was found by a search that began in PBEsol, and a hydrogen-like model with a calculated band mass of 1.6 free-electron masses binds it by roughly 0.044 eV.", "At a charge of −1, it has 4 Pt at 2.57 Å and 6 Ti at 2.96 Å, where Ge had 4 Pt at 2.58 Å and 6 Ti at 2.97 Å.", "With the Fermi level at the valence-band top, the formation energy is 0.80 eV at a charge of +1. By these runs that charge is never stable, and in a larger cell the defect may not keep it.", "With the Fermi level less than 1.05 eV below the conduction-band bottom its energy is below zero, so it would form until it had pushed the Fermi level back."]}, "run_times": {"this_property": ["Our DFT code, r²SCAN single point (3 atoms, 6×6×6 k-mesh): 4 s on 4 vCPUs (AMD EPYC).", "Our DFT code, HSE06 single point with band energies (3 atoms, 7×7×7 k-mesh, bands at 3 k-points): 24 s on 16 vCPUs (AMD EPYC).", "Our DFT code, r²SCAN single point with band energies (3 atoms, 7×7×7 k-mesh, bands at 4 k-points): 6 s on 4 vCPUs (AMD EPYC).", "Our DFT code, r²SCAN DFPT Γ-point phonons, permittivity and Born charges with their ground state (3 atoms, 7×7×7 k-mesh, further k-points of its own for the field's response): 13 s on 4 vCPUs (AMD EPYC).", "pydefect, finite-size charge corrections, 7 runs: 2 to 3 s each on 4 vCPUs (Intel Xeon), summing to 15 s.", "Its runs, timed or not, include those on the perfect crystal, and any on an element, but not those behind its hull of competing phases."]}}